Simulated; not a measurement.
{"formula": "MgVCo2", "space_group": "P4/mmm", "property": "altermagnetism and spin splitting", "method": {"name": "r²SCAN", "program": "dft", "known_error": "Its classing of a given order agreed with a second analysis for all 137 antiferromagnets in our tests, so it is as sure as the calculated order and structure."}, "notes": ["In the calculated order, spins are opposed in all of the Co–Co pairs at 2.61 Å and in none at 2.90 Å. The real crystal's pattern can be another.", "The remaining notes are on the crystal's structure and ground state.", "r²SCAN puts the magnetic metals Cr, Fe and Co too low in energy beside many of their compounds, so one that has been made can seem unstable, most of all where that element is among its competing phases.", "r²SCAN can give a metal moments that are too large, or that the real one lacks, and can choose the wrong order."], "structure": {"cell": {"a": 2.897, "c": 6.204}, "sites": [["Mg", "1a", 0, 0, 0], ["V", "1b", 0, 0, 0.5], ["Co", "2h", 0.5, 0.5, 0.2896]], "relaxed_in": "r²SCAN", "starting_structure": "a calculated one from the Alexandria database"}, "values": {"is_altermagnet": false, "largest_spin_moment_within_a_sphere_μB": 1.23}, "ground_state": {"method": "r²SCAN", "program": "dft", "energy_above_hull_meV_per_atom": 34, "magnetic_order": "antiferromagnetic"}, "notes_on_the_results": {"notes": ["It isn't an altermagnet, since a translation takes one spin's atoms to the other's, which makes the two spins' bands the same at every k-point. None of the orders that were searched is one."]}}